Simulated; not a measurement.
{"formula": "Rb2VCl4", "space_group": "I4/mmm", "property": "magnetic ground state among collinear orders", "method": {"name": "r²SCAN+U+rVV10 (U = 1 eV on V)", "program": "dft", "known_error": "On oxides and halides with a U in our tests, it told rightly whether a magnet has a net moment or is an antiferromagnet in 158 of 184, missed measured ordered moments by 0.3 μB on average, and gave an order to 10 of 11 that really have none. Its competing phases and elements may have used any of our builds. Put on one zero, their energies agreed within 0.13 meV per atom in nine of ten, but about one magnetic run in fifty ended in another state."}, "notes": ["The moments are spins alone, and a site's is that within a sphere whose radius is about 0.4 of its atom's shortest bond.", "In our tests on five chlorides and bromides, the gap in r²SCAN with a U was up to 1.5 eV too narrow."], "caution": "Some of these results are doubtful; see the notes after them.", "structure": {"cell": {"a": 4.943, "c": 16.064}, "sites": [["Rb", "4e", 0, 0, 0.3575], ["V", "2a", 0, 0, 0], ["Cl", "4c", 0, 0.5, 0], ["Cl", "4e", 0, 0, 0.1563]], "relaxed_in": "r²SCAN+U+rVV10 (U = 1 eV on V)", "starting_structure": "a calculated one from the Alexandria database"}, "values": {"magnetic_order": "antiferromagnetic", "kind_of_order_is_decided_in_this_method": true, "net_moment_μB_per_formula_unit": 0.0, "site_moments_μB": {"V": [2.48, -2.48]}, "list_of_orders": [{"order": "the ground state's order (spins opposed in all of the V–V pairs at 4.96 Å and half at 8.75 Å)", "energy_meV_per_magnetic_atom": -35}, {"order": "spins opposed in half of the V–V pairs at 4.96 Å and half at 8.75 Å", "energy_meV_per_magnetic_atom": -18.1}, {"order": "spins opposed in none of the V–V pairs at 4.96 Å and all at 8.75 Å", "energy_meV_per_magnetic_atom": 0.0}, {"order": "parallel spins", "energy_meV_per_magnetic_atom": 0}]}, "ground_state": {"method": "r²SCAN+U+rVV10", "program": "dft", "energy_above_hull_meV_per_atom": 9}, "notes_on_the_results": {"notes": ["By their coarse meshes of k-points, the list's energies can be several meV off.", "Spins are opposed in all of the V–V pairs at 4.94 Å and in none at 6.99 Å. The spins form alternating (110) layers, 3.5 Å apart. The pairs that Cl bridges at over 140° are V–Cl–V at 4.94 Å (180°), all opposed.", "This is the lowest state found from five collinear starts. The list's distances and energies, per V, are from rougher runs with fewer k-points, on the structure relaxed from parallel spins. With the two compared states relaxed and with the full k-points, this state lies 36 meV per V below parallel spins. The list leaves out the state without moments, which lies at +3011."]}}